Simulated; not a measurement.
{"formula": "SrLaCu2", "space_group": "R3m", "property": "electric field gradients and quadrupole couplings", "method": {"name": "r²SCAN+rVV10", "program": "dft", "known_error": "These runs use the DFT code's usual PAW data, as the ground state did."}, "notes": ["The gradients are for atoms at rest. Vzz is the tensor's principal value of largest size. A coupling is the size of eQVzz/h, for the isotope's tabulated quadrupole moment Q (Stone, IAEA, INDC(NDS)-0833, 2021). A site's number counts its element's sites in the structure's order.", "The gradients are those of the magnetic state, whose order, uneven filling of the orbitals or slight distortion can give a site a gradient or an asymmetry that the structure's symmetry forbids. Where it makes a site's atoms differ, the largest is given. An NQR line leaves out the hyperfine field of that order, which would split it."], "caution": "Some of these results are doubtful; see the notes after them.", "values": {"sites": {"Sr": {"Vzz_1e21_V_per_m2": -2.02, "asymmetry": 0.0, "isotope": "87Sr", "quadrupole_coupling_size_MHz": 14.9, "highest_NQR_line_MHz": 2.48}, "La": {"Vzz_1e21_V_per_m2": 3.65, "asymmetry": 0.0, "isotope": "139La", "quadrupole_coupling_size_MHz": 18.2, "highest_NQR_line_MHz": 3.89}, "Cu1": {"Vzz_1e21_V_per_m2": 5.16, "asymmetry": 0.0, "Vzz_axis": "along c", "isotope": "63Cu", "quadrupole_coupling_size_MHz": 27.5, "highest_NQR_line_MHz": 13.7}, "Cu2": {"Vzz_1e21_V_per_m2": 4.93, "asymmetry": 0.0, "Vzz_axis": "along c", "isotope": "63Cu", "quadrupole_coupling_size_MHz": 26.2, "highest_NQR_line_MHz": 13.1}}}, "structure": {"cell": {"a": 4.248, "c": 22.29}, "sites": [["Sr", "3a", 0, 0, 0], ["La", "3a", 0, 0, 0.174], ["Cu", "3a", 0, 0, 0.4267], ["Cu", "3a", 0, 0, 0.7607]], "relaxed_in": "r²SCAN+rVV10", "starting_structure": "a calculated one from the Alexandria database"}, "ground_state": {"method": "r²SCAN+rVV10", "program": "dft", "energy_above_hull_meV_per_atom": 86, "magnetic_order": "antiferromagnetic", "kind_of_order_is_decided_in_this_method": false}, "notes_on_the_results": {"notes": ["At Sr and La, a coarser mesh of k-points may change the gradient by up to a quarter, or by 0.04 × 10²¹ V/m² where it is small.", "The remaining notes are on the crystal's structure and ground state.", "The magnetic order is undecided, since the lowest states are too close to rank with confidence. Only some starts reach its moments, and DFT often gives such a metal moments that the real one lacks, so this one's may not be real."]}, "run_times": {"this_property": ["r²SCAN+rVV10 single point with electric field gradients (8 atoms, 2,000 k-points, spin-polarised): 6.0 min on 16 vCPUs (Intel Xeon).", "r²SCAN+rVV10 single point with electric field gradients on a coarser k-mesh as a check (8 atoms, 1,024 k-points, spin-polarised): 1.9 min on 16 vCPUs (Intel Xeon).", "Together these used 2.1 vCPU-hours."]}}